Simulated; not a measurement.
{"formula": "NbVIr6", "space_group": "P-6m2", "property": "Mössbauer parameters", "of": {"nucleus": "193Ir"}, "method": {"name": "r²SCAN", "program": "dft", "known_error": "These runs use's own PAW data, which differ from the ground state's."}, "notes": ["Spin–orbit coupling is left out, which can move the gradients at and beside Ir. In our tests it moved some heavy elements' by next to nothing, and Bi's in Bi₂Se₃ by over half."], "structure": {"cell": {"a": 5.49, "c": 4.391}, "sites": [["Nb", "1a", 0, 0, 0], ["V", "1d", "1/3", "2/3", 0.5], ["Ir", "3j", 0.4988, 0.5012, 0], ["Ir", "3k", 0.8303, 0.1697, 0.5]], "relaxed_in": "r²SCAN", "starting_structure": "a calculated one from the Open Quantum Materials Database"}, "values": {"sites": {"Ir1": {"isomer_shift_mm_per_s": 0.66, "quadrupole_splitting_mm_per_s": -1.2, "Vzz_1e21_V_per_m2": -7.43, "asymmetry": 0.56, "Vzz_axis": "along c"}, "Ir2": {"isomer_shift_mm_per_s": 0.62, "quadrupole_splitting_mm_per_s": -1.66, "Vzz_1e21_V_per_m2": -10.3, "asymmetry": 0.53, "Vzz_axis": "along c"}}, "mean_isomer_shift_mm_per_s": 0.64}, "ground_state": {"method": "r²SCAN", "program": "dft", "energy_above_hull_meV_per_atom": 24, "magnetic_order": "none"}, "notes_on_the_results": {"notes": ["The parameters are for atoms at rest. Velocities are for the γ ray of 73 keV. The splitting has the sign of eQVzz, for the ground level's tabulated quadrupole moment Q of +751 mb (Stone, IAEA, INDC(NDS)-0833, 2021). A site's number counts its element's sites in the structure's order.", "By Löwdin's projections in the DFT code, Ir1's d orbitals hold 7.88 electrons, and dxy + dx²−y² − (dxz + dyz)/2 − dz² is 0.00, with z along the axis of Vzz; Ir2's d orbitals hold 7.87 electrons, and dxy + dx²−y² − (dxz + dyz)/2 − dz² is 0.00, with z along the axis of Vzz. These counts move charge from anions to cations, so they compare only between sites with like neighbours, and to about 0.03 electron. A positive imbalance makes Vzz more positive, but uneven p orbitals, which aren't counted, often outweigh it.", "The isomer shift is against Ir metal, from the density at the nucleus by a straight line that is fitted to the measured shifts of 7 sites. So few sites make the known error itself unsure, and five of them are complex ions, which we calculated in salts of our own choice."]}, "run_times": {"this_property": ["r²SCAN single point with electric field gradients (8 atoms, 4,275 k-points): 2.2 min on 4 vCPUs (Intel Xeon).", "r²SCAN single point with electric field gradients on a coarser k-mesh as a check (8 atoms, 2,160 k-points): 91 s on 4 vCPUs (Intel Xeon).", "r²SCAN single point (8 atoms, 891 k-points): 27 s on 4 vCPUs (AMD EPYC).", "Together these used 17 vCPU-minutes."]}}